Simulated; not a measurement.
{"formula": "RbPb2UBr8", "space_group": "P2/m", "property": "refractive index and optical absorption", "method": {"name": "r²SCAN+U by independent particles, moved to HSE06's gap, without excitons, local fields, phonons or spin–orbit coupling", "program": "dft", "known_error": "In our test on PbTe, whose gap spin–orbit coupling nearly closes, this method falsely made it a solar cell of 28% efficiency."}, "notes": ["In a magnet one shift for all transitions is crude, and those within an ion's own shell, which colour many such crystals, are missing. With Pb and uranium, spin–orbit coupling could lower the edge by anything from almost nothing to about 1.2 eV, and no value from this spectrum is corrected for that. If p, d or f levels of Pb and uranium form a band edge, spin–orbit coupling mixes them, which can brighten a weak or forbidden transition, though not one that parity forbids, and can shrink the spread between polarisations. r²SCAN+U misplaces the f levels of uranium, so the transitions from or to them are unreliable.", "Spin–orbit coupling, which is left out, splits a partly filled f shell, and may change the gap and this spectrum markedly.", "The onsets share the error of HSE06's gap. We have no test on such magnets, and in our tests on four magnetic dioxides of actinides HSE06 missed the measured gap by 0.3 eV on average.", "Coordinates of k are in the reciprocal axes of the conventional cell.", "The remaining notes are on the crystal's structure and ground state.", "The ground state's moments on uranium are the spins alone, without the orbital moments that spin–orbit coupling brings. The real moments on uranium, and their order, may be quite different, or they may vanish.", "Without spin–orbit coupling, the gap in r²SCAN+U of a compound of Pb, Bi or Po can be far wider than the real one, as it is in PbTe and Bi₂Te₃.", "With spin–orbit coupling a gap in r²SCAN+U is usually too narrow, so it needn't be nearer the real one than the gap without.", "r²SCAN+U can choose the wrong magnetic order, or give one to a crystal that really has none."], "caution": "Some of these results are doubtful; see the notes after them.", "structure": {"cell": {"a": 6.905, "b": 9.329, "c": 7.321, "beta": 90.54}, "sites": [["Rb", "1a", 0, 0, 0], ["Pb", "2l", 0.5, 0.2468, 0.5], ["U", "1b", 0, 0.5, 0], ["Br", "2m", 0.2643, 0, 0.6214], ["Br", "2n", 0.2405, 0.5, 0.6663], ["Br", "4o", 0.2531, 0.2806, 0.156]], "relaxed_in": "r²SCAN+U (U = 1 eV on uranium)", "starting_structure": "a calculated one from the Alexandria database"}, "values": {"refractive_index_at_long_wavelengths": 1.95, "electronic_permittivity": 3.81, "refractive_index_at_589_nm": 2.08, "refractive_index_at_589_nm_by_polarisation": {"at 44° from a": 1.98, "along b": 2.05, "at 44° from c": 2.21}, "birefringence_at_long_wavelengths": 0.089, "birefringence_at_589_nm": 0.222, "abbe_number": null, "onset_of_direct_absorption_at_1_per_μm_eV": 2.35, "onset_above_band_gap_eV": 0.23, "onset_of_direct_absorption_at_10_per_μm_eV": 4.69, "direct_absorption_at_589_nm_per_μm": 0, "efficiency_of_an_ideal_solar_cell_0.5_μm_thick_by_direct_absorption_percent": 15.1}, "ground_state": {"method": "r²SCAN+U", "program": "dft", "energy_above_hull_meV_per_atom": 58, "magnetic_order": "ferromagnetic", "kind_of_order_is_decided_in_this_method": false}, "notes_on_the_results": {"notes": ["Spin–orbit coupling takes much of r²SCAN+U's gap, so this spectrum, which lacks it, may be far from the real one.", "Every transition is moved up by 0.58 eV, which makes the least direct gap 2.13 eV, as in HSE06. That is also its band gap, to within 0.02 eV.", "The transition across r²SCAN+U's least direct gap, at the zone-boundary point k = (0, 0, 0.5), is weak: its Kane energy 2|p|²/m is 0.14 eV, as a mean over polarisations. The first transition at that point whose mean Kane energy is 1 eV or more lies 2.36 eV higher.", "Some polarisation reaches 1 per μm at 2.22 eV, and at 2.63 eV all of them do, a spread of 0.41 eV. The first polarisation lies at 42° from c and the last along b, 90° apart.", "Up to 9 eV, the mean ε₂, smoothed by 0.1 eV, has peaks of 0.73 at 2.6 eV, 0.66 at 3.1 eV and 6.6 at 5.7 eV.", "The mean index rises by 0.0346 from 656 to 486 nm, for an Abbe number of 31.4, which doesn't count, since the crystal absorbs at or near those wavelengths.", "Sunlight (AM1.5G) offers 12.1 mA/cm² above the band gap of 2.12 eV, of which a film 500 nm thick on a mirror, with no reflection at its front, absorbs 9.1. With only the radiative loss of a perfect absorber with that gap, a film's efficiency would be 15.1%.", "The remaining notes are on the crystal's structure and ground state.", "The magnetic order is undecided, since the lowest states are too close to rank with confidence.", "The gap depends on the order: in r²SCAN+U and on the same k-points, another state, with opposed spins and no net moment, has a gap that is 0.09 eV wider."]}, "run_times": {"this_property": ["HSE06 single point with band energies, 2 runs (12 atoms, 16 k-points, bands at 6 k-points, spin-polarised): 3.0 to 5.7 min each on 16 vCPUs.", "PBEsol+U single point, 2 runs (12 atoms, 8 k-points, spin-polarised): 6 to 22 s each on 4 vCPUs (AMD EPYC).", "PBEsol+U search for the lowest filling of the orbitals (12 atoms, 8 k-points, spin-polarised, light settings): 57 s on 4 vCPUs (AMD EPYC).", "r²SCAN+U single point with independent-particle optics, 2 runs (12 atoms, 112 k-points, spin-polarised): 1.8 min (1 k-point for the optics, 38 empty bands) and 18 min (91 empty bands, k·p interpolation between the k-points) on 16 vCPUs (Intel Xeon).", "Together these used 7.6 vCPU-hours."]}}